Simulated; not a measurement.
{"formula": "La6Ru2RhAu", "space_group": "R3", "property": "plasma frequency and Fermi velocity", "method": {"name": "r²SCAN", "program": "The DFT code and BoltzTraP2 26.3.1", "known_error": "In our tests on 28 metals, its plasma frequencies missed the measured ones by 13% in the median and were mostly too high, most of all in the magnets Fe and FeSn, at 1.7 and 2.6 times the measured."}, "notes": ["BoltzTraP2 interpolated the bands from 2613 irreducible k-points. The sums over the Fermi surface are at 300 K, without spin–orbit coupling. The plasma frequency is Drude's, unscreened. All electrons are taken to have one mean free path λ, which isn't calculated. Correlations that make electrons heavier are left out."], "structure": {"cell": {"a": 7.255, "c": 19.883}, "sites": [["La", "9b", 0.0041, 0.6446, 0], ["La", "9b", 0.0171, 0.3433, 0.505], ["Ru", "3a", 0, 0, 0.2491], ["Ru", "3a", 0, 0, 0.7532], ["Rh", "3a", 0, 0, 0.587], ["Au", "3a", 0, 0, 0.0848]], "relaxed_in": "r²SCAN", "starting_structure": "a calculated one from the Alexandria database"}, "values": {"plasma_frequency_eV": 2.26, "rms_fermi_velocity_1e5_m_per_s": 3.36, "resistivity_times_mean_free_path_1e-16_ohm_m2": 34.0, "lowest_plasma_frequency_eV": 2.13, "highest_plasma_frequency_eV": 2.5, "resistivity_times_mean_free_path_along_best_axis_1e-16_ohm_m2": 28.3, "resistivity_times_mean_free_path_along_worst_axis_1e-16_ohm_m2": 37.8}, "ground_state": {"method": "r²SCAN", "program": "dft", "energy_above_hull_meV_per_atom": 81, "magnetic_order": "none"}, "notes_on_the_results": {"notes": ["The plasma frequency is 2.13 eV in the ab plane and 2.50 along c, with a root mean square of 2.26. On their own k-mesh, these sums have 0.52 states per eV and atom at the Fermi level.", "The resistivity times λ is 37.8 × 10⁻¹⁶ Ω m² in the ab plane and 28.3 along c, with a harmonic mean of 34.0."]}, "run_times": {"this_property": ["r²SCAN single point with band energies, 10 runs (10 atoms, 196 k-points): from 18 s (bands at 56 k-points) to 2.3 min (bands at 1,307 k-points) on 16 vCPUs (AMD EPYC), summing to 11 min.", "BoltzTraP2, band interpolation and Boltzmann transport, 5 runs (10 atoms, 6 bands): from 3 s (56 irreducible k-points) to 41 s (2,613 irreducible k-points) on 4 vCPUs (AMD EPYC), summing to 56 s.", "Together these used 3.0 vCPU-hours."]}}